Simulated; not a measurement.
{"formula": "RbTaI6", "space_group": "F-43m", "property": "relaxed structure and formation energy", "method": {"name": "r²SCAN+rVV10", "program": "dft"}, "notes": ["A learned potential took the relaxation's first steps, and DFT finished it. No distortion of lower symmetry was looked for, except any that an order of spins or orbitals brings, so the crystal may be unstable against one.", "The values with spin–orbit coupling rest on a further run, with no atom moved. All the others leave it out.", "The hull is built from a list of measured and predicted phases of these elements, in the same method. Most of those were relaxed by a learned potential and then loosely by DFT, which in a few left the potential's cell as it was.", "In our tests the cohesive energies of 22 transition metals missed by 0.4 eV per atom on average, and a compound carries its elements' errors in proportion.", "The formation energy is relative to bcc Rb, bcc Ta and solid I₂.", "With spin–orbit coupling a gap in r²SCAN+rVV10 is usually too narrow, so it needn't be nearer the real one than the gap without."], "caution": "Some of these results are doubtful; see the notes after them.", "values": {"formation_energy_eV_per_atom": -0.792, "energy_above_hull_meV_per_atom": 43, "cohesive_energy_eV_per_atom": 3.03, "band_gap_eV": 1.03, "gap_is_direct": false, "least_direct_gap_eV": 1.05, "density_g_per_cm3": 4.73, "volume_Å3_per_atom": 45.14, "magnetic_order": "none", "formation_energy_with_spin_orbit_eV_per_atom": -0.783, "band_gap_with_spin_orbit_eV": 0.84, "least_direct_gap_with_spin_orbit_eV": 0.84, "dimensions_of_bonding": 3, "is_polar": false, "nearest_neighbours_Å": {"Ta–I": 2.75, "Rb–I": 4.0}, "neighbours": {"Rb": "12 I at 4.00 Å [RbI₁₂ cuboctahedron]", "Ta": "6 I at 2.75 Å [TaI₆ octahedron]", "I": "1 Ta at 2.75 Å and 2 Rb at 4.00 Å"}, "lowest_mixture_of_other_formulas": [{"formula": "TaI5", "space_group": "Pnma", "share_of_atoms": 0.75, "formation_energy_eV_per_atom": -0.528, "structure_is_from": "the Materials Project"}, {"formula": "RbI", "space_group": "Fm-3m", "share_of_atoms": 0.25, "formation_energy_eV_per_atom": -1.71, "structure_is_from": "the Materials Project"}], "energy_above_that_mixture_meV_per_atom": 31}, "structure": {"cell": {"a": 11.304}, "sites": [["Rb", "4a", 0, 0, 0], ["Ta", "4c", 0.25, 0.25, 0.25], ["I", "24g", 0.0066, 0.25, 0.25]], "relaxed_in": "r²SCAN+rVV10", "before_relaxation": {"source": "a calculated one, made by putting other elements into a structure from the Materials Project or the Crystallography Open Database and relaxing it with the learned potential PET-OMat", "space_group": "F-43m", "cell": {"a": 11.777}, "sites": [["Rb", "4a", 0, 0, 0], ["Ta", "4c", 0.25, 0.25, 0.25], ["I", "24g", 0.0147, 0.25, 0.25]]}}, "notes_on_the_results": {"notes": ["The crystal lies 43 meV per atom above another structure of this formula, one built by analogy with a form of CsTaI₆, in space group C2/c. That structure has a formation energy of −0.835 eV per atom and 39.4 Å³ per atom, and is listed with 16 atoms in its primitive cell. On its own mesh of k-points, that structure's gap is 1.1 eV in r²SCAN+rVV10.", "No moments survive from a start with parallel spins.", "The band gap is indirect, from Γ to X. The least direct gap lies at X.", "At its size, the gap in r²SCAN+rVV10 is typically 20 to 40% too narrow, by our tests, and can be under half the real one."], "on_the_method": {"known_error": "On compounds with a large volume per atom in our tests, it missed measured formation enthalpies by 0.06 eV per atom and volumes by 1.7% on average. Its competing phases and elements may have used any of our builds. Put on one zero, their energies agreed within 0.13 meV per atom in nine of ten, but about one magnetic run in fifty ended in another state."}}, "run_times": {"relaxation_and_ground_state": ["The learned potential PET-MAD, first guess at the structure, which DFT may not use (8 atoms): 7 s on 4 vCPUs (AMD EPYC).", "r²SCAN+rVV10 single point, 2 runs (8 atoms): 6 s (16 k-points) and 18 s (3×3×3 k-mesh, spin-polarised) on 4 vCPUs (Intel Xeon).", "r²SCAN+rVV10 relaxation, 2 runs (8 atoms): 12 s (3×3×3 k-mesh, 5 steps) and 18 s (5×5×5 k-mesh, 6 steps) on 4 vCPUs (Intel Xeon).", "r²SCAN+rVV10 single point with band energies, 2 runs (8 atoms, 3×3×3 k-mesh): 8 s (bands at 6 k-points) and 17 s (bands at 21 k-points) on 4 vCPUs (Intel Xeon).", "r²SCAN+rVV10+SOC single point with band energies, 2 runs (8 atoms, 16 k-points): 9 s (with a search for the band edges over many further k-points) and 12 s (bands at 9 k-points) on 16 vCPUs (Intel Xeon).", "Together these used 11 vCPU-minutes."]}}